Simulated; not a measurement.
{"step": "Al(acac)Cl2* → AlCl2* + acac*", "abbreviations": {"acac": "acetylacetonate, C5H7O2"}, "face": "NiAl(100)", "about": "Part of a network of reactions for the thermal atomic layer deposition of NiAl on itself. The slab was cut from the crystal at rev-vdW-DF2's lattice (a = 2.881 Å), and is 8.6 Å thick, with its lowest 57% of atoms held and Al outermost. In rev-vdW-DF2 its surface energy is 26% above that of the lowest face that was tried, (110), at chemical potentials midway between those of the film's equilibria with its two neighbouring solids. In rev-vdW-DF2's tests of this slab with Cl, CO and an adatom, a finer k-mesh than the energies' moved an energy of adsorption by up to 0.02 eV (1.4%), a wider cell (where the site was the same) by 0.007 eV (0.4%), and more held layers by 0.03 eV (1.9%), where the percentages are of those energies' mean size.", "method": "Plane-wave PAW DFT in our DFT code. rev-vdW-DF2 made the structures and vibrations, from starts that learned potentials proposed, and r²SCAN+rVV10, optB88-vdW and RPBE are single points on those structures. optB88-vdW is close kin to rev-vdW-DF2, so their agreement shows little, and RPBE has no dispersion, so it binds large fragments too weakly. A star marks what is adsorbed. Each fragment is alone in its cell on a clean face, where a film that grows is crowded and rough. Energies are electronic, with no zero-point energy unless they say so. The slab is Al72Ni54, with its lowest 72 atoms held, in a cell of 1.49 nm² by 27.5 Å, with a dipole correction. Its k-mesh is 2×2 shifted for structures and 3×3 shifted for energies, which are extrapolated from a Gaussian smearing of 0.2 eV. Each energy had a search for lower electronic states. rev-vdW-DF2's also tested for a magnet, and the other methods have spin only where it found one. Wavenumbers are with the slab held still, so by the reduced mass the stretch of a bond to one of its atoms is too low, by up to about half where that atom is much the lighter. Reactants and products are each at their lowest found, and apart, from runs that aren't among those timed here. Free molecules and solids were relaxed in rev-vdW-DF2 too, in cells and meshes of their own, and each method has one cutoff for them and the slab. Atoms count as bonded within 1.22 times the sum of their covalent radii plus 0.1 Å, and hollows of different stacking aren't told apart.", "search": "The learned potential PET-MAD began 32 scans, and refined the lowest, which it also tried at 24 other places. Another learned potential climbed from 32 copies of the lowest tops. DFT tried 1 of the lowest paths, and a lower one may exist. Moves between sites and conformers are taken to be faster than the step. One calculator jumped between all these structures, which is the likely cause of any warning on its trajectory's energy.", "known_errors": ["Against 15 barriers of small molecules on Ru, Rh, Ir and NiAl, derived from measurements (three are those of functionals that match molecular beams, one of them RPBE), the mean absolute error was 0.41 eV (46% of the mean size) in rev-vdW-DF2, 0.50 (55%) in r²SCAN+rVV10, 0.35 (39%) in optB88-vdW and 0.16 (18%) in RPBE. On average rev-vdW-DF2 put the 7 from the gas 0.56 eV (77%) too low, the 5 splittings on the surface 0.29 eV (31%) too low and the 3 recombinations 0.28 eV (22%) too high. In rev-vdW-DF2, 29 differences between them of over 0.2 eV (0.87 on average) were 58% off, and 86% had the right sign. So rev-vdW-DF2 missed our pass mark (0.2 eV and 25%, with differences under 50% off and 85% right in sign). RPBE met it. Trends between faces are barely tested. No measured case had a halogen, a precursor or a large ligand, or was on Mo or a silicide.", "In all 26 whole reactions that were checked against tabulated enthalpies (of metal halides, carbonyls and RuO₄), all four methods put the way from the gaseous precursor to the film too far uphill, by a mean 1.6 to 1.9 eV a molecule (47% to 57% of the mean size). Their spread doesn't show this error, and how it's shared among the steps is unknown.", "A random 162 steps were searched again on PET-MAD alone, about three times as hard and from another seed. In rev-vdW-DF2 its top was over 0.1 eV lower (about 14% of a typical barrier) in 24, and that much higher in 11. Only 10 of the lower ones were converged saddles that lead to the products, and those were at most 0.5 eV lower.", "As a test of the program alone, VASP made r²SCAN+rVV10 single points on the same structures for 1099 steps of smaller fragments without spin. Its barriers differed from our DFT code's by a mean 0.004 eV (0.6% of their mean size), and by at most 0.03."], "outcome": "The top is a saddle that was converged on DFT's forces, with a negative curvature along its mode. DFT relaxations from its two sides gave the structures before and after it. Those could stop at 0.05 eV/Å, so either may be a shelf and no true minimum. It's the highest point of a path of several stages, not all of which DFT followed.", "top_above_the_reactants_eV": {"rev-vdW-DF2": 0.89, "r²SCAN+rVV10": 1.03, "optB88-vdW": 0.9, "RPBE": 0.58, "range": "0.45 eV, 53% of their mean size (0.14 eV without RPBE)"}, "top_above_the_free_molecule_eV": {"rev-vdW-DF2": -2.67, "r²SCAN+rVV10": -2.82, "optB88-vdW": -2.79, "RPBE": -0.99, "range": "1.83 eV, 79% of their mean size (0.15 eV without RPBE)", "signs": "agree"}, "rates": {"about": "By transition-state theory, at kT/h over the highest in free energy of the top and the two sides, with no tunnelling, diffusion or count of equivalent paths. Where two fragments meet, a constant is per site, and is to be multiplied by both coverages. The adsorbate's atoms vibrate harmonically on a rigid slab, with imaginary modes and those under 50 cm⁻¹ raised to that, which understates the entropy of what is loosely bound.", "°C": [200, 300, 400], "forward": {"rev-vdW-DF2_zero_point_change_to_the_top_eV": -0.04, "rev-vdW-DF2_prefactor_over_the_top_at_300_°C_per_s": "2.6e+13", "log10_rate_constant_per_s": {"rev-vdW-DF2": [4.3, 6.0, 7.1], "r²SCAN+rVV10": [2.8, 4.7, 6.0], "optB88-vdW": [4.2, 5.8, 7.0], "RPBE": [7.6, 8.6, 9.4], "range": [4.8, 3.9, 3.4], "range_without_RPBE": [1.5, 1.3, 1.1]}}, "backward": {"rev-vdW-DF2_zero_point_change_to_the_top_eV": 0.04, "rev-vdW-DF2_prefactor_over_the_top_at_300_°C_per_s": "2.9e+13", "log10_rate_constant_per_s": {"rev-vdW-DF2": [8.6, 9.4, 10.0], "r²SCAN+rVV10": [9.5, 10.2, 10.7], "optB88-vdW": [8.1, 9.1, 9.7], "RPBE": [10.0, 10.6, 11.1], "range": [1.9, 1.5, 1.4], "range_without_RPBE": [1.4, 1.1, 1.0]}}, "from_the_gas": {"about": "Of an ideal gas that is trapped at every collision, and then either leaves or takes this step, on 15 sites a nm².", "collisions_per_site_and_s_at_10_Pa": [5800.0, 5200.0, 4800.0], "log10_chance_per_collision": {"rev-vdW-DF2": [0.0, 0.0, 0.0], "r²SCAN+rVV10": [0.0, 0.0, 0.0], "optB88-vdW": [0.0, 0.0, 0.0], "RPBE": [0.0, 0.0, 0.0], "range": [0.0, 0.0, 0.0], "range_without_RPBE": [0.0, 0.0, 0.0]}}}, "in_rev-vdW-DF2": {"apart": {"Al(acac)Cl2*": "Al to 3 Al; O to 1 Al (×2); C to 1 Al; Cl to 1 Al", "AlCl2*": "Al to 2 Al; Cl to 1 Al", "acac*": "C to 1 Al (×3); O to 2 Al (×2)"}, "along_the_path": {"before": {"eV_against_the_top_on_the_structures_mesh": -0.48, "parting_Al1–O7_Å": 1.9, "bonded": "Al to 2 Al; O to 1 Al (×2); C to 1 Al; Cl to 1 Al"}, "top": {"eV_against_the_top_on_the_structures_mesh": 0.0, "parting_Al1–O7_Å": 3.25, "bonded": "Al to 1 Al; O to 1 Al (×2); C to 1 Al (×2); Cl to 1 Al"}, "after": {"eV_against_the_top_on_the_structures_mesh": -0.31, "parting_Al1–O7_Å": 4.54, "bonded": "Al to 2 Al; O to 1 Al (×2); C to 1 Al (×2); Cl to 1 Al"}}, "at_the_top": {"bonds_to_the_slab_Å": {"Al1–Al(s)": [2.5], "O7–Al(s)": [1.83], "C8–Al(s)": [2.27], "C10–Al(s)": [2.07], "O15–Al(s)": [1.77], "Cl16–Al(s)": [2.38]}, "own_bonds_Å": {"C2–C6": 1.5, "C6–O7": 1.31, "C6–C8": 1.41, "C8–C10": 1.54, "C10–C11": 1.53, "C10–O15": 1.43, "Al1–Cl16": 2.32, "Al1–Cl17": 2.12}, "bader_charge_e": -3.08, "bader_charges_e": {"Al1": 0.94, "C2": 0.01, "C6": 0.66, "O7": -1.35, "C8": -0.4, "C10": -0.05, "C11": 0.03, "O15": -1.3, "Cl16": -0.88, "Cl17": -0.81}, "work_function_eV": {"clean": 4.24, "with_it": 4.29}, "largest_move_of_a_slab_atom_Å": 0.11, "wavenumbers_cm-1": "32i 51 61 75 80 92 101 119 133 150 171 180 190 225 248 278 317 323 353 371 457 493 525 562 599 685 783 872 896 941 985 1001 1011 1051 1080 1190 1336 1338 1359 1395 1409 1416 1431 1451 2901 2917 2970 2971 2993 3014 3040", "structure_Å": "Al1 0.00 0.00 2.40; C2 -4.51 1.97 3.30; H3 -3.96 1.60 4.19; H4 -5.25 2.70 3.63; H5 -5.00 1.09 2.85; C6 -3.50 2.55 2.36; O7 -2.71 1.67 1.79; C8 -3.46 3.94 2.09; H9 -4.21 4.50 2.67; C10 -2.19 4.76 1.83; C11 -1.93 5.65 3.05; H12 -1.04 6.26 2.87; H13 -1.76 5.03 3.95; H14 -2.78 6.33 3.24; O15 -1.05 3.91 1.65; Cl16 1.60 1.68 2.39; Cl17 -0.48 -0.38 4.43; Al(s) -0.42 -0.40 -0.03; Al(s) -2.38 1.68 -0.01; Al(s) -4.42 3.74 0.04; Al(s) -2.41 5.78 0.04; Al(s) -0.42 3.76 0.01; Al(s) 1.65 1.69 0.01"}}, "notes": ["Whatever has over nine atoms other than H is in a wider cell than the rest. Each energy is taken against its own cell's clean slab.", "No barrier was sought between the gas and its adsorbed state."], "run_times": ["a search for a fragment's poses with the learned potential PET-MAD (143 atoms): 1,163 s on 16 vCPUs (AMD EPYC).", "a search for a step's saddles with the learned potential PET-MAD (143 atoms): 4,781 s on 16 vCPUs (Intel Xeon).", "rev-vdW-DF2 search for a saddle and its ends in our DFT code, with the learned potential PET-MAD choosing the steps (143 atoms): 924 s on 16 vCPUs (AMD EPYC).", "rev-vdW-DF2 relaxation of a slab in our DFT code (126 atoms): 69 s on 16 vCPUs (Intel Xeon).", "rev-vdW-DF2 single point on a slab in our DFT code, with a search for lower electronic states, 3 runs (126 to 143 atoms): 41 to 721 s each on 16 vCPUs (AMD EPYC).", "r²SCAN+rVV10 single point on a slab in our DFT code, with a search for lower electronic states, 2 runs (126 to 143 atoms): 311 to 383 s each on 16 vCPUs (AMD EPYC, Intel Xeon).", "optB88-vdW single point on a slab in our DFT code, with a search for lower electronic states, 2 runs (126 to 143 atoms): 226 to 259 s each on 16 vCPUs (Intel Xeon).", "RPBE single point on a slab in our DFT code, with a search for lower electronic states, 2 runs (126 to 143 atoms): 85 to 196 s each on 16 vCPUs (AMD EPYC, Intel Xeon).", "searches for saddles and their ends with a learned potential, and not DFT (143 atoms): 18 s on one shared H100.", "rev-vdW-DF2 force constants of an adsorbate by finite differences in our DFT code, 3 runs (143 atoms): 994 to 2,037 s each on 16 vCPUs (AMD EPYC, Intel Xeon)."]}